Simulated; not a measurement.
{"formula": "Tl2SbOF5", "space_group": "I4mm", "property": "effective masses", "method": {"name": "r²SCAN+rVV10 without spin–orbit coupling or phonons, as the bare bands' conductivity masses, averaged over each edge's carriers at 300 K", "program": "The DFT code and BoltzTraP2 26.3.1", "known_error": "Without spin–orbit coupling, masses in compounds of Tl, Pb, Bi, Po or At can be far off, and in our tests on two lead chalcogenides were about four times the measured ones or more."}, "notes": ["A carrier's mass is the harmonic mean over directions.", "The distance to the next band is the least at one k-point, among the states within 0.1 eV of the edge.", "Spin–orbit coupling on its heavy atoms can change the masses markedly.", "Values are capped at 50 mₑ. A heavier mass is only rough, and the interpolation's noise can make it far too light.", "Coordinates of k are in the reciprocal axes of the conventional cell.", "The remaining notes are on the crystal's structure and ground state.", "The gap of a halide in r²SCAN+rVV10 is typically 25 to 35% too narrow, by our tests.", "With spin–orbit coupling a gap in r²SCAN+rVV10 is usually too narrow, so it needn't be nearer the real one than the gap without."], "structure": {"cell": {"a": 5.787, "c": 9.482}, "sites": [["Tl", "4b", 0, 0.5, 0], ["Sb", "2a", 0, 0, 0.2429], ["O", "2a", 0, 0, 0.0478], ["F", "2a", 0, 0, 0.4503], ["F", "8c", 0.2348, 0.2348, 0.2687]], "relaxed_in": "r²SCAN+rVV10", "starting_structure": "a calculated one from the Alexandria database"}, "values": {"electron_mass_mₑ": 0.69, "electron_masses_by_direction_mₑ": {"in the ab plane": 0.56, "along c": 1.3}, "electron_density_of_states_mass_mₑ": 1.2, "effective_density_of_conduction_states_at_300_K_per_cm3": 3.3e+19, "conduction_bottom_at": "zone-boundary point k = (0.5, 0.5, 0)", "distance_to_the_next_conduction_band_eV": 1.05, "hole_mass_mₑ": 1.4, "hole_masses_by_direction_mₑ": {"in the ab plane": 0.96, "along c": "over 50"}, "hole_density_of_states_mass_mₑ": 6.1, "effective_density_of_valence_states_at_300_K_per_cm3": 3.8e+20, "valence_top_at": "zone-boundary point k = (0.5, 0.5, 0)", "distance_to_the_next_valence_band_eV": 0.0}, "ground_state": {"method": "r²SCAN+rVV10", "program": "dft", "energy_above_hull_meV_per_atom": 51, "magnetic_order": "none"}, "notes_on_the_results": {"notes": ["Holes, whose edge lies at the zone-boundary point k = (0.5, 0.5, 0): 0.96 mₑ in the ab plane and 130 along c, with a harmonic mean of 1.43. Their density-of-states mass, with all bands and valleys, is 6.09 mₑ. At the edge's own wavevector, the next band lies 0.03 eV lower. Among the states within 0.1 eV of the edge, that vertical distance falls to zero."]}, "run_times": {"this_property": ["r²SCAN+rVV10 single point with band energies (9 atoms, 75 k-points, bands at 40 k-points): 9 s on 4 vCPUs (Intel Xeon).", "r²SCAN+rVV10 single point with band energies, 5 runs (9 atoms, 75 k-points): from 8 s to 25 s (both of those: bands at 320 k-points) on 16 vCPUs, summing to 68 s.", "BoltzTraP2, band interpolation and Boltzmann transport (9 atoms, 3 bands, 713 irreducible k-points): 29 s on 4 vCPUs (AMD EPYC).", "Together these used 21 vCPU-minutes."]}}